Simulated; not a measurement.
{"formula": "Rb3AuO", "space_group": "P6_3/mmc", "property": "relaxed structure and formation energy", "method": {"name": "r²SCAN+rVV10", "program": "our DFT code"}, "notes": ["A learned potential took the relaxation's first steps, and DFT finished it. No distortion of lower symmetry was looked for, except any that an order of spins or orbitals brings, so the crystal may be unstable against one.", "The values with spin–orbit coupling rest on a further run, with no atom moved. All the others leave it out. In our tests on six compounds, our DFT code and VASP differed by 0.01 eV per atom on average in the coupling's effect on the formation energy.", "The hull is built from a list of measured and predicted phases of these elements, in the same method. Most of those were relaxed by a learned potential and then loosely by DFT, which in a few left the potential's cell as it was.", "In our tests the cohesive energies of 22 transition metals missed by 0.4 eV per atom on average, and a compound carries its elements' errors in proportion.", "The formation energy is relative to bcc Rb, fcc Au and O₂ molecules.", "In our tests on compounds of Rh, Ir, Pd, Pt or Au with oxygen or a halogen, the gap in r²SCAN+rVV10 was typically 30 to 50% narrower than HSE06's, which may itself be too wide."], "values": {"formation_energy_eV_per_atom": -0.759, "energy_above_hull_meV_per_atom": 19, "cohesive_energy_eV_per_atom": 2.59, "band_gap_eV": 1.17, "gap_is_direct": false, "least_direct_gap_eV": 1.24, "density_g_per_cm3": 4.94, "volume_Å3_per_atom": 31.53, "magnetic_order": "none", "formation_energy_with_spin_orbit_eV_per_atom": -0.732, "band_gap_with_spin_orbit_eV": 1.1, "least_direct_gap_with_spin_orbit_eV": 1.16, "dimensions_of_bonding": 3, "is_polar": false, "nearest_neighbours_Å": {"Rb–O": 2.65, "Rb–Au": 3.66}, "neighbours": {"Rb": "2 O at 2.65 Å (80° apart), 8 Rb (2 at 3.51, 2 at 3.80 and 4 at 3.96 Å) and 4 Au (2 at 3.66 and 2 at 4.05 Å)", "Au": "12 Rb (6 at 3.66 and 6 at 4.05 Å)", "O": "6 Rb at 2.65 Å [ORb₆ octahedron, angles 83 to 97°]"}, "lowest_mixture_of_other_formulas": [{"formula": "Rb2O", "space_group": "Fm-3m", "share_of_atoms": 0.6, "formation_energy_eV_per_atom": -1.123, "structure_is_from": "the Materials Project"}, {"formula": "RbAu", "space_group": "Cmcm", "share_of_atoms": 0.4, "formation_energy_eV_per_atom": -0.26, "structure_is_from": "Alexandria"}], "energy_above_that_mixture_meV_per_atom": 19}, "measured": ["Measured on Rb3AuO (Pm-3m): volume 33.29 Å³/atom (diffraction)."], "structure": {"cell": {"a": 7.314, "c": 6.806}, "sites": [["Rb", "6h", 0.8399, 0.6798, 0.25], ["Au", "2c", "1/3", "2/3", 0.25], ["O", "2a", 0, 0, 0]], "relaxed_in": "r²SCAN+rVV10", "before_relaxation": {"source": "a calculated one from the Alexandria database", "space_group": "P6_3/mmc", "cell": {"a": 7.732, "c": 7.032}, "sites": [["Rb", "6h", 0.8465, 0.693, 0.25], ["Au", "2c", "1/3", "2/3", 0.25], ["O", "2a", 0, 0, 0]]}}, "notes_on_the_results": {"notes": ["Another structure of this formula, one built by analogy with a form of Rb₃OCl, in space group Pnma, lies 11 meV per atom below the crystal. That structure has a formation energy of −0.770 eV per atom and 30.8 Å³ per atom, and is listed with 20 atoms in its primitive cell. On its own mesh of k-points, that structure's gap is 1.0 eV in r²SCAN+rVV10.", "The RbAu in the mixture lies 20 meV per atom below a measured form, which is in space group Pm-3m (COD 1517938).", "The relaxed crystal is itself among the listed phases, one built by analogy with a form of Cs₃AuO.", "No moments survive from a start with parallel spins.", "The band gap is indirect, from K to a point near k = (0.5, 0, 0.33). The least direct gap lies at K. Here k is in the reciprocal axes of the conventional cell."], "on_the_method": {"known_error": "On compounds with a large volume per atom in our tests, it missed measured formation enthalpies by 0.06 eV per atom and volumes by 1.7% on average. Its competing phases and elements may have used any of our builds. Put on one zero, their energies agreed within 0.13 meV per atom in nine of ten, but about one magnetic run in fifty ended in another state."}}, "run_times": {"relaxation_and_ground_state": ["The learned potential PET-MAD, first guess at the structure, which DFT may not use (10 atoms): 18 s on 4 vCPUs (AMD EPYC).", "Our DFT code, r²SCAN+rVV10 single point, 3 runs (10 atoms): from 15 s (3×3×3 k-mesh) to 19 s (150 k-points) on 4 vCPUs (Intel Xeon), summing to 53 s.", "Our DFT code, r²SCAN+rVV10 relaxation (10 atoms, 36 k-points, 5 steps): 20 s on 4 vCPUs (Intel Xeon).", "Our DFT code, r²SCAN+rVV10 single point with band energies, 2 runs (10 atoms, 4×4×4 k-mesh): 19 s (bands at 30 k-points) and 31 s (bands at 27 k-points) on 4 vCPUs (Intel Xeon).", "Our DFT code, r²SCAN+rVV10+SOC single point with band energies (10 atoms, 3×3×3 k-mesh, bands at 10 k-points): 5 s on 16 vCPUs (AMD EPYC).", "Together these used 11 vCPU-minutes."]}}